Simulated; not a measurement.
{"formula": "Pb9(ClO4)2F16", "space_group": "R-3", "property": "orbital make-up of the electronic states", "method": {"name": "r²SCAN+rVV10, with Löwdin's projections of the states", "program": "our DFT code", "known_error": "In our tests on 61 crystals, our DFT code and VASP agreed within 0.05 eV on a centre and 1 point on a share nine times in ten, but another choice of orbitals often changes a share by 10 to 60% of itself, and typically moves a centre by 0.1 eV, or by 0.3 for an early metal's d and 0.7 for a metal's p."}, "notes": ["Our DFT code projects the states on free atoms' orbitals, made orthogonal by Löwdin's method, and our own script averages over energy, so counts and shares are approximate.", "A shell's centre is the mean energy of the middle 80% of its filled states, over all its element's atoms, and its marks are the means around their 10% and 90% points. Its count includes its share of the bonds, so a formally empty shell has one too.", "What a shell has below the lowest energy that is counted, as in the 2s bands of N, O and F, is left out, so its count can be short.", "Energies are from the valence-band top, and states are counted down to −12 eV, or −17 for Pb 6s. A shell may have gaps between its marks, so its centre is a mean and needn't be a level. Weight in a distant band can pull a mark far out, and the centre too.", "The shares of the highest filled and the lowest empty state are means over any states that are degenerate with them. Those within 0.3 eV can differ, since a flatter band nearby can outweigh that state.", "The rest of the states lies in shells that aren't named, such as most elements' outer s, or in no orbital, as between the atoms.", "These states are calculated without spin–orbit coupling, which would split Pb 6p.", "The remaining notes are on the crystal's structure and ground state.", "The gap of a halide in r²SCAN+rVV10 is typically 25 to 35% too narrow, by our tests.", "With spin–orbit coupling a gap in r²SCAN+rVV10 is usually too narrow, so it needn't be nearer the real one than the gap without."], "caution": "The crystal's structure or ground state is in some doubt; see the notes after the results.", "structure": {"cell": {"a": 7.328, "c": 36.784}, "sites": [["Pb", "3a", 0, 0, 0], ["Pb", "6c", 0, 0, 0.3419], ["Pb", "18f", 0.0088, 0.36, 0.4181], ["Cl", "6c", 0, 0, 0.1584], ["O", "6c", 0, 0, 0.198], ["O", "18f", 0.0359, 0.8337, 0.1454], ["F", "6c", 0, 0, 0.068], ["F", "6c", 0, 0, 0.2732], ["F", "18f", 0.0058, 0.2374, 0.5986], ["F", "18f", 0.0068, 0.3563, 0.3549]], "relaxed_in": "r²SCAN+rVV10", "starting_structure": "a measured one from the Crystallography Open Database"}, "values": {"filled_shells": {"Pb 6s": {"electrons_per_atom": 1.9, "centre_eV": -4.2, "lower_mark_eV": -6.5, "upper_mark_eV": -0.2}, "Pb 6p": {"electrons_per_atom": 0.7, "centre_eV": -3.17, "lower_mark_eV": -4.7, "upper_mark_eV": -1.1}, "Cl 3p": {"electrons_per_atom": 1.4, "centre_eV": -7.46, "lower_mark_eV": -7.7, "upper_mark_eV": -5.9}, "O 2p": {"electrons_per_atom": 4.7, "centre_eV": -2.95, "lower_mark_eV": -7.6, "upper_mark_eV": -0.5}, "F 2p": {"electrons_per_atom": 5.6, "centre_eV": -2.53, "lower_mark_eV": -4.5, "upper_mark_eV": -1.1}}, "shares_within_0.3_eV_of_the_valence_band_top_percent": {"F 2p": 44, "Pb 6s": 31, "O 2p": 20, "Pb 6p": 4, "the rest": 1}, "shares_within_0.3_eV_of_the_conduction_band_bottom_percent": {"Pb 6p": 76, "F 2p": 9, "O 2p": 2, "Cl 3p": 2, "Pb 6s": 1, "the rest": 11}, "shares_of_the_highest_filled_state_percent": {"F 2p": 59, "Pb 6s": 40, "Pb 6p": 1, "the rest": 1}, "shares_of_the_lowest_empty_state_percent": {"Pb 6p": 75, "F 2p": 10, "Cl 3p": 2, "O 2p": 1, "the rest": 11}}, "ground_state": {"method": "r²SCAN+rVV10", "program": "our DFT code", "energy_above_hull_meV_per_atom": 43, "magnetic_order": "none"}, "notes_on_the_results": {"notes": ["The remaining notes are on the crystal's structure and ground state.", "The ground state's band edges weren't searched for again with spin–orbit coupling, so its gap with that may be too wide."]}, "run_times": {"this_property": ["Our DFT code, r²SCAN+rVV10 single point with density of states (35 atoms, 4×4×4 k-mesh, 9×9×9 k-mesh for the density of states): 95 s on 16 vCPUs (AMD EPYC)."]}}